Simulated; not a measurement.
{"formula": "Ba2SrCa3Te6", "space_group": "C2/m", "property": "relaxed structure and formation energy", "method": {"name": "r²SCAN+rVV10", "program": "dft", "known_error": "On compounds with a large volume per atom in our tests, it missed measured formation enthalpies by 0.06 eV per atom and volumes by 1.7% on average. Its competing phases and elements may have used any of our builds. Put on one zero, their energies agreed within 0.13 meV per atom in nine of ten, but about one magnetic run in fifty ended in another state."}, "notes": ["A learned potential took the relaxation's first steps, and DFT finished it. No distortion of lower symmetry was looked for, except any that an order of spins or orbitals brings, so the crystal may be unstable against one.", "The values with spin–orbit coupling rest on a further run, with no atom moved. All the others leave it out.", "The hull is built from a list of measured and predicted phases of these elements, in the same method. Most of those were relaxed by a learned potential and then loosely by DFT, which in a few left the potential's cell as it was.", "A label such as Ca1 counts that element's sites, in the structure's order.", "The formation energy is relative to bcc Ba, fcc Sr (ferromagnetic in r²SCAN+rVV10, unlike the real metal; the moments lower that metal by about 8 meV per Sr atom), fcc Ca and trigonal Te.", "Our list of phases has no other structure of this formula, so none was compared.", "The gap in r²SCAN+rVV10 is typically 20 to 30% too narrow, by our tests.", "With spin–orbit coupling a gap in r²SCAN+rVV10 is usually too narrow, so it needn't be nearer the real one than the gap without."], "structure": {"cell": {"a": 20.435, "b": 4.68, "c": 9.386, "beta": 103.44}, "sites": [["Ba", "4i", 0.3341, 0, 0.6683], ["Sr", "2a", 0, 0, 0], ["Ca", "2c", 0, 0, 0.5], ["Ca", "4i", 0.3332, 0, 0.1655], ["Te", "4i", 0.1607, 0, 0.5979], ["Te", "4i", 0.1691, 0, 0.0669], ["Te", "4i", 0.4941, 0, 0.2545]], "relaxed_in": "r²SCAN+rVV10", "before_relaxation": {"source": "a calculated one from the Alexandria database", "space_group": "C2/m", "cell": {"a": 20.612, "b": 4.724, "c": 9.465, "beta": 103.35}, "sites": [["Ba", "4i", 0.3343, 0, 0.6688], ["Sr", "2a", 0, 0, 0], ["Ca", "2c", 0, 0, 0.5], ["Ca", "4i", 0.3333, 0, 0.1658], ["Te", "4i", 0.1605, 0, 0.598], ["Te", "4i", 0.1691, 0, 0.0662], ["Te", "4i", 0.4939, 0, 0.2544]]}}, "values": {"formation_energy_eV_per_atom": -1.984, "energy_above_hull_meV_per_atom": 24, "cohesive_energy_eV_per_atom": 4.32, "band_gap_eV": 1.82, "gap_is_direct": false, "least_direct_gap_eV": 2.0, "density_g_per_cm3": 4.75, "volume_Å3_per_atom": 36.38, "magnetic_order": "none", "formation_energy_with_spin_orbit_eV_per_atom": -1.976, "band_gap_with_spin_orbit_eV": 1.57, "least_direct_gap_with_spin_orbit_eV": 1.75, "dimensions_of_bonding": 3, "is_polar": false, "nearest_neighbours_Å": {"Ca–Te": 3.19, "Sr–Te": 3.37, "Ba–Te": 3.41}, "neighbours": {"Ba": "6 Te at 3.41 to 3.45 Å [BaTe₆ octahedron, angles 86 to 94°]", "Sr": "6 Te at 3.37 Å [SrTe₆ octahedron, angles 86 to 94°]", "Ca1": "6 Te (2 at 3.20 and 4 at 3.27 Å) [CaTe₆ octahedron, angles 86 to 94°]", "Ca2": "6 Te at 3.19 to 3.26 Å [CaTe₆ octahedron, angles 86 to 94°]", "Te1": "3 Ca (1 at 3.20 and 2 at 3.21 Å) and 3 Ba (2 at 3.44 and 1 at 3.45 Å)", "Te2": "3 Ca (2 at 3.19 and 1 at 3.26 Å), 1 Sr at 3.37 Å and 2 Ba at 3.43 Å", "Te3": "3 Ca (1 at 3.20 and 2 at 3.27 Å), 2 Sr at 3.37 Å and 1 Ba at 3.41 Å"}, "lowest_mixture_of_other_formulas": [{"formula": "CaTe", "space_group": "Fm-3m", "share_of_atoms": 0.5, "formation_energy_eV_per_atom": -1.927, "structure_is_from": "the Materials Project"}, {"formula": "BaTe", "space_group": "Fm-3m", "share_of_atoms": 0.333, "formation_energy_eV_per_atom": -2.114, "structure_is_from": "the Materials Project"}, {"formula": "SrTe", "space_group": "Fm-3m", "share_of_atoms": 0.167, "formation_energy_eV_per_atom": -2.04, "structure_is_from": "the Materials Project"}], "energy_above_that_mixture_meV_per_atom": 24}, "notes_on_the_results": {"notes": ["Through its 6 Te, Ba shares edges with 4 Ba, 2 Sr and 6 Ca, and corners with 6 Ca. Through its 6 Te, Sr shares edges with 4 Ba, 2 Sr and 6 Ca, and corners with 6 Ca. Through its 6 Te, Ca1 shares edges with 4 Ba, 2 Sr and 6 Ca, and corners with 2 Ba and 4 Sr. Through its 6 Te, Ca2 shares edges with 4 Ba, 2 Sr and 6 Ca, and corners with 5 Ba and 1 Sr.", "No moments survive from a start with parallel spins.", "The band gap is indirect, from Γ to the zone-boundary point k = (1, 0, 0). The least direct gap lies at a point near k = (0.44, 0, 0). Here k is in the reciprocal axes of the conventional cell."]}, "run_times": {"relaxation_and_ground_state": ["The learned potential PET-MAD, first guess at the structure, which DFT may not use (12 atoms): 10 s on 4 vCPUs (Intel Xeon).", "r²SCAN+rVV10 single point, 2 runs (12 atoms): 9 s (15 k-points) and 20 s (24 k-points, spin-polarised) on 4 vCPUs (AMD EPYC).", "r²SCAN+rVV10 relaxation, 2 runs (12 atoms): 9 s (24 k-points, 5 steps) and 11 s (96 k-points, 2 steps) on 16 vCPUs (AMD EPYC).", "r²SCAN+rVV10 single point with band energies, 2 runs (12 atoms, 24 k-points): 11 s (bands at 54 k-points) and 14 s (bands at 74 k-points) on 16 vCPUs (AMD EPYC).", "r²SCAN+rVV10 single point with band energies (12 atoms, 24 k-points, bands at 11 k-points): 14 s on 4 vCPUs (AMD EPYC).", "r²SCAN+rVV10+SOC single point with band energies, 2 runs (12 atoms, 15 k-points): 17 s (bands at 12 k-points) and 19 s (with a search for the band edges over many further k-points) on 16 vCPUs (AMD EPYC).", "Together these used 25 vCPU-minutes."]}}